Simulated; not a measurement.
{"formula": "Na2Sc2ZrS6", "space_group": "C2/m", "property": "orbital make-up of the electronic states", "method": {"name": "r²SCAN, with Löwdin's projections of the states", "program": "our DFT code", "known_error": "In our tests on 61 crystals, our DFT code and VASP agreed within 0.05 eV on a centre and 1 point on a share nine times in ten, but another choice of orbitals often changes a share by 10 to 60% of itself, and typically moves a centre by 0.1 eV, or by 0.3 for an early metal's d and 0.7 for a metal's p."}, "notes": ["Our DFT code projects the states on free atoms' orbitals, made orthogonal by Löwdin's method, and our own script averages over energy, so counts and shares are approximate.", "A shell's centre is the mean energy of the middle 80% of its filled states, over all its element's atoms, and its marks are the means around their 10% and 90% points. Its count includes its share of the bonds, so a formally empty shell has one too.", "Energies are from the valence-band top, and states are counted down to −17 eV. A shell may have gaps between its marks, so its centre is a mean and needn't be a level. Weight in a distant band can pull a mark far out, and the centre too.", "The shares of the highest filled and the lowest empty state are means over any states that are degenerate with them. Those within 0.3 eV can differ, since a flatter band nearby can outweigh that state.", "The rest of the states lies in shells that aren't named, such as most elements' outer s, or in no orbital, as between the atoms. Most metals' empty p shells aren't projected on, so their neighbours' counts and shares take in part of that weight.", "The d shell of Sc is wide enough to take in part of the neighbours' states, so its weight in the filled states can be too high.", "The remaining notes are on the crystal's structure and ground state.", "The gap in r²SCAN is typically 20 to 30% too narrow, by our tests."], "structure": {"cell": {"a": 6.465, "b": 11.169, "c": 7.019, "beta": 107.92}, "sites": [["Na", "4g", 0, 0.1677, 0], ["Sc", "4h", 0, 0.3335, 0.5], ["Zr", "2c", 0, 0, 0.5], ["S", "4i", 0.2586, 0, 0.2858], ["S", "8j", 0.2366, 0.1662, 0.7144]], "relaxed_in": "r²SCAN", "starting_structure": "a calculated one from the Alexandria database"}, "values": {"filled_shells": {"Sc 3d": {"electrons_per_atom": 1.6, "centre_eV": null, "lower_mark_eV": null, "upper_mark_eV": -1.2}, "Zr 4d": {"electrons_per_atom": 2.5, "centre_eV": null, "lower_mark_eV": null, "upper_mark_eV": -1.7}, "S 3p": {"electrons_per_atom": 4.9, "centre_eV": -2.03, "lower_mark_eV": -3.4, "upper_mark_eV": -0.7}}, "shares_within_0.3_eV_of_the_valence_band_top_percent": {"S 3p": 95, "Sc 3d": 2, "Zr 4d": 1, "the rest": 2}, "shares_within_0.3_eV_of_the_conduction_band_bottom_percent": {"Sc 3d": 42, "Zr 4d": 37, "S 3p": 13, "the rest": 9}, "shares_of_the_highest_filled_state_percent": {"S 3p": 99, "the rest": 1}, "shares_of_the_lowest_empty_state_percent": {"Sc 3d": 43, "Zr 4d": 37, "S 3p": 11, "the rest": 9}}, "ground_state": {"method": "r²SCAN", "program": "our DFT code", "energy_above_hull_meV_per_atom": 0, "magnetic_order": "none"}, "notes_on_the_results": {"notes": ["Part of Sc 3d lies far down, among the s bands, which pull its lower mark down to −8.9 eV, and can pull its centre too, which comes out at −2.57 eV, so neither is given as a value.", "Part of Zr 4d lies far down, among the s bands, which pull its lower mark down to −9.9 eV, and can pull its centre too, which comes out at −3.24 eV, so neither is given as a value."]}, "run_times": {"this_property": ["Our DFT code, r²SCAN single point with density of states (11 atoms, 100 k-points, 1,089-point k-mesh for the density of states): 41 s on 16 vCPUs (Intel Xeon)."]}}